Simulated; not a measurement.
{"material": "amorphous SiO₂/largely crystalline HfO₂ with an oxide layer of 50% Ba and 50% Sr", "family": "dipole layers between amorphous silica and largely crystalline hafnia", "design": {"dopant": "Ba", "codopant": "Sr", "share": 50}, "added_cations_1e14_per_cm2": {"Ba": 3.63, "Sr": 3.63}, "method": "Learned potentials made this structure. NEP89 quenched the two films, and PET-MAD relaxed them, and then, with every mass set to 25 u, melted the middle of the stack at 5000 K, held it at 3200 K for 4.5 ps, cooled it to 1400 K in 9 ps and then to 100 K, and relaxed it. r²SCAN at 500 eV (PAW, Γ point, dipole correction) then relaxed it for up to 12 steps, towards 0.12 eV/Å. Atoms tagged 0 stayed where the potentials put them, and those tagged 2 moved as one body. The undoped stacks' and crystalline oxides' values were calculated beforehand in the DFT code, with the same PAW files. A threshold shift is the vacuum step of a blank, which is the same stack with a layer of HfO₂, less this stack's.", "check_against_measurements": "This method missed its check: for six elements, differences between mean shifts were 0.32 V off, where 0.25 was allowed and predicting no change gives 0.44. That supports a large change's direction, and not its size. The other quantities are unchecked. No measured shift was compared for Ba. Measured with Sr alone, in other stacks: the most negative of five caps of unknown dose (Kirsch et al., Applied Physics Letters, 2008), whose shifts were 0.25 to 0.6 V in size (Sivasubramani et al., VLSI Symposium 2007).", "limits": "There is no silicon channel, gate metal or fixed charge, and the layer was put at the interface by hand. The potentials have no explicit long-range electrostatics. PET-MAD's energies favour large dipoles more than r²SCAN's do, so it probably exaggerates differences between layers. The slab's free faces can set its gap. The melt's height is fixed by an assumed volume for each oxide, which the added thickness mostly repeats.", "note": "This is one small glass. Its step scatters from glass to glass by 0.6 to 1.2 V, depending on the layer, so only the mean of many is a prediction. A state's shares are as the DFT code divides it among the atoms, and another division would give other shares.", "zero_of_the_shifts": "The blank only adds HfO₂ to HfO₂, which should shift nothing, yet its vacuum step lies 0.26 ± 0.05 V from that of the stack with no layer, for an unknown cause. So the zero of these shifts is unsure by about that much, and those from the blank were mostly more negative than the measured ones.", "threshold_shift_of_all_cells_V": {"mean": -1.174, "standard_error": 0.09, "cells": 127, "mean_from_the_stack_with_no_layer": -0.912}, "r2SCAN": {"vacuum_step_hafnia_less_silica_eV": -0.509, "slab_gap_eV": 3.935, "highest_filled_state_shares": {"O": 0.95, "Si": 0.02, "Hf": 0.01, "Ba": 0.01, "Sr": 0.01}, "lowest_empty_state_shares": {"O": 0.65, "Si": 0.19, "Hf": 0.06, "Ba": 0.06, "Sr": 0.05}, "threshold_shift_V": -0.375, "largest_force_left_eV_per_angstrom": 0.127, "dopants": {"Ba": {"effective_coordination_number": 4.74, "oxygen_bond_angstrom": 2.681, "share_of_its_oxygens_on_Si": 0.53, "share_of_its_oxygens_on_Hf": 0.53}, "Sr": {"effective_coordination_number": 5.66, "oxygen_bond_angstrom": 2.518, "share_of_its_oxygens_on_Si": 0.58, "share_of_its_oxygens_on_Hf": 0.42}}, "Si_O_Si_bridges": 42, "oxygens_on_one_Si": 11, "O_O_bonds": 0}, "structure_from_the_learned_potentials": {"cell_angstrom": [10.5, 10.5, 29.0], "elements": "O Si O O O O Si O O O Si O O Si O O Si Si Si O O Si O O O Si Si O Si O O O Si O O Si Si O O Si O Si O Si O O O O Si Si O O Si O O Si O O Si O O O O O O O Si O O O Si O O O Hf O O O O O Hf O O Hf O O Hf O O O Hf O O O Hf O O O Hf O Hf O O O O O O O O O O O Hf O O Hf Hf Hf O O Hf O O Hf Hf Hf Hf Hf Hf Hf O O O Hf Hf Hf O O O O O O Hf O O Ba O O Sr Ba O Ba O Sr O O Sr Ba O Sr", "tags": "0100100010110011011101001011001101001001100010000001001000010111011011111122122211121122122121122121112221121222221121222221212221111111211112121111111111111111", "positions_angstrom": [[7.891, 5.193, 6.183], [9.273, 1.206, 10.399], [6.822, 0.282, 7.912], [1.609, 0.13, 7.863], [1.586, 2.349, 10.048], [0.536, 1.276, 5.742], [8.693, 3.921, 6.847], [8.406, 7.182, 7.884], [4.06, 8.723, 11.742], [0.491, 7.145, 7.776], [8.594, 4.979, 9.888], [7.921, 1.873, 9.691], [2.058, 3.404, 5.233], [9.74, 7.282, 8.823], [9.87, 6.032, 9.853], [6.697, 8.509, 9.722], [4.563, 2.6, 8.121], [4.23, 7.071, 11.598], [0.853, 5.122, 14.967], [7.233, 5.902, 9.828], [5.439, 8.671, 7.616], [9.366, 8.904, 11.267], [3.94, 5.146, 5.094], [1.858, 6.798, 5.503], [4.027, 6.547, 10.029], [4.308, 0.776, 5.793], [6.974, 7.247, 10.678], [8.574, 10.321, 10.994], [6.03, 9.64, 8.766], [7.02, 7.79, 5.71], [4.952, 0.711, 12.302], [2.873, 0.431, 10.88], [7.302, 1.797, 8.179], [9.864, 8.593, 9.725], [4.41, 7.724, 5.348], [0.564, 7.515, 6.18], [4.236, 1.949, 13.268], [9.622, 7.086, 5.552], [4.414, 2.258, 5.044], [3.003, 2.039, 10.718], [5.5, 2.787, 13.753], [1.221, 1.483, 8.665], [6.127, 2.892, 8.219], [3.434, 6.524, 5.83], [8.254, 3.46, 18.077], [3.928, 3.719, 7.167], [5.436, 10.142, 5.435], [4.317, 1.161, 7.384], [8.194, 6.815, 6.304], [3.628, 3.622, 5.578], [8.135, 2.38, 6.895], [3.289, 6.426, 12.654], [0.884, 2.815, 6.162], [3.536, 6.479, 7.44], [10.211, 1.066, 9.092], [1.424, 10.497, 6.241], [8.848, 4.271, 8.408], [2.868, 0.084, 5.505], [5.616, 8.594, 5.999], [8.643, 4.299, 11.322], [0.703, 9.109, 5.922], [8.243, 7.711, 11.592], [3.216, 2.718, 12.162], [5.155, 10.432, 9.847], [10.112, 3.799, 6.074], [4.079, 2.581, 9.656], [3.489, 7.368, 8.76], [1.507, 2.741, 7.678], [5.851, 6.886, 11.8], [10.391, 8.951, 12.449], [4.279, 10.203, 11.182], [2.933, 8.756, 8.983], [3.426, 8.223, 19.163], [6.64, 0.799, 20.338], [10.084, 0.569, 22.427], [8.337, 9.953, 22.14], [10.088, 0.842, 20.198], [6.585, 9.631, 23.951], [8.335, 7.23, 21.948], [8.332, 1.98, 21.94], [10.045, 4.658, 18.019], [7.363, 7.948, 14.824], [8.632, 8.867, 18.882], [4.834, 8.484, 23.529], [10.05, 6.419, 20.317], [10.072, 4.988, 16.036], [1.333, 8.486, 23.532], [1.333, 4.707, 22.142], [1.352, 0.818, 18.141], [4.833, 9.954, 22.137], [8.333, 3.231, 23.526], [5.22, 3.203, 17.866], [8.334, 4.705, 22.14], [1.089, 5.967, 18.293], [8.219, 7.165, 19.811], [3.085, 1.938, 23.896], [3.088, 7.19, 23.905], [0.229, 5.954, 13.677], [6.584, 5.818, 22.431], [3.035, 0.753, 20.259], [10.081, 10.196, 18.381], [1.138, 3.638, 14.368], [4.832, 4.706, 22.141], [6.58, 7.19, 23.899], [6.583, 1.939, 23.894], [3.091, 5.985, 20.331], [2.145, 5.89, 15.579], [4.83, 7.231, 21.945], [1.016, 8.922, 19.003], [4.832, 1.98, 21.94], [10.08, 1.937, 23.899], [1.333, 9.955, 22.139], [3.083, 0.569, 22.425], [1.33, 7.233, 21.95], [4.862, 0.495, 18.443], [8.408, 2.253, 19.807], [8.335, 8.483, 23.53], [6.618, 4.553, 18.547], [3.082, 9.632, 23.952], [1.33, 1.982, 21.942], [4.832, 3.231, 23.526], [10.085, 9.63, 23.955], [10.081, 7.188, 23.908], [1.447, 7.136, 19.783], [10.083, 5.821, 22.434], [1.324, 2.28, 19.663], [1.332, 3.233, 23.528], [6.586, 0.568, 22.424], [3.082, 5.821, 22.433], [6.769, 10.04, 18.783], [3.25, 9.604, 16.563], [1.006, 3.27, 17.794], [6.562, 3.275, 20.077], [8.036, 9.613, 15.542], [4.815, 6.983, 19.82], [4.772, 2.121, 19.746], [6.583, 4.379, 23.954], [6.593, 5.876, 20.293], [3.101, 3.223, 19.641], [8.297, 0.85, 18.297], [5.148, 6.036, 18.049], [10.083, 4.378, 23.956], [2.941, 10.013, 18.434], [3.082, 4.379, 23.956], [3.44, 1.3, 14.482], [4.871, 7.735, 15.947], [10.092, 3.442, 19.909], [7.505, 0.662, 14.579], [3.036, 4.645, 17.588], [1.102, 1.488, 15.537], [8.234, 5.968, 18.24], [8.237, 5.954, 13.715], [6.505, 9.667, 16.813], [5.437, 1.411, 16.026], [6.324, 8.358, 19.741], [9.875, 9.925, 16.377], [0.608, 4.012, 12.013], [1.718, 8.052, 13.816], [9.795, 1.944, 11.693], [7.343, 1.811, 12.505]]}, "structure_after_r2SCAN": {"cell_angstrom": [10.5, 10.5, 29.0], "elements": "O Si O O O O Si O O O Si O O Si O O Si Si Si O O Si O O O Si Si O Si O O O Si O O Si Si O O Si O Si O Si O O O O Si Si O O Si O O Si O O Si O O O O O O O Si O O O Si O O O Hf O O O O O Hf O O Hf O O Hf O O O Hf O O O Hf O O O Hf O Hf O O O O O O O O O O O Hf O O Hf Hf Hf O O Hf O O Hf Hf Hf Hf Hf Hf Hf O O O Hf Hf Hf O O O O O O Hf O O Ba O O Sr Ba O Ba O Sr O O Sr Ba O Sr", "tags": "0100100010110011011101001011001101001001100010000001001000010111011011111122122211121122122121122121112221121222221121222221212221111111211112121111111111111111", "positions_angstrom": [[7.891, 5.193, 6.183], [9.244, 1.114, 10.331], [6.822, 0.282, 7.912], [1.609, 0.13, 7.863], [1.568, 2.345, 10.044], [0.536, 1.276, 5.742], [8.693, 3.921, 6.847], [8.406, 7.182, 7.884], [4.146, 8.789, 11.674], [0.491, 7.145, 7.776], [8.517, 4.979, 9.848], [7.917, 1.849, 9.674], [2.058, 3.404, 5.233], [9.74, 7.282, 8.823], [9.812, 6.011, 9.846], [6.642, 8.49, 9.725], [4.563, 2.6, 8.121], [4.128, 7.15, 11.675], [0.339, 4.564, 14.723], [7.167, 5.893, 9.772], [5.439, 8.671, 7.616], [9.3, 8.845, 11.291], [3.94, 5.146, 5.094], [1.858, 6.798, 5.503], [3.633, 6.54, 10.177], [4.308, 0.776, 5.793], [6.905, 7.218, 10.663], [8.511, 10.238, 10.883], [6.03, 9.64, 8.766], [7.02, 7.79, 5.71], [4.924, 0.806, 12.298], [2.889, 0.476, 10.86], [7.302, 1.797, 8.179], [9.928, 8.542, 9.784], [4.41, 7.724, 5.348], [0.564, 7.515, 6.18], [4.26, 2.094, 13.235], [9.622, 7.086, 5.552], [4.414, 2.258, 5.044], [2.998, 2.084, 10.714], [5.579, 2.916, 13.636], [1.221, 1.483, 8.665], [6.127, 2.892, 8.219], [3.434, 6.524, 5.83], [7.777, 2.845, 17.663], [3.928, 3.719, 7.167], [5.436, 10.142, 5.435], [4.317, 1.161, 7.384], [8.194, 6.815, 6.304], [3.628, 3.622, 5.578], [8.135, 2.38, 6.895], [3.349, 6.677, 12.952], [0.884, 2.815, 6.162], [3.536, 6.479, 7.44], [10.199, 1.054, 9.036], [1.424, 10.497, 6.241], [8.848, 4.271, 8.408], [2.868, 0.084, 5.505], [5.616, 8.594, 5.999], [8.508, 4.184, 11.213], [0.703, 9.109, 5.922], [8.182, 7.65, 11.565], [3.226, 2.82, 12.126], [5.21, 10.504, 9.849], [10.112, 3.799, 6.074], [4.053, 2.626, 9.638], [3.369, 7.332, 8.794], [1.507, 2.741, 7.678], [5.725, 6.783, 11.683], [10.242, 8.988, 12.539], [4.307, 10.276, 11.169], [3.031, 8.807, 8.88], [2.976, 7.582, 18.625], [6.192, 0.147, 19.872], [9.617, -0.081, 21.973], [7.869, 9.303, 21.686], [9.628, 0.202, 19.744], [6.117, 8.981, 23.498], [7.868, 6.58, 21.494], [7.864, 1.33, 21.486], [9.596, 4.08, 17.74], [6.993, 7.385, 14.396], [8.204, 8.267, 18.486], [4.366, 7.834, 23.075], [9.585, 5.728, 19.824], [9.538, 4.417, 15.739], [0.866, 7.836, 23.078], [0.865, 4.057, 21.688], [0.904, 0.218, 17.667], [4.366, 9.304, 21.683], [7.866, 2.581, 23.072], [4.771, 2.59, 17.527], [7.867, 4.055, 21.686], [0.667, 5.371, 17.852], [7.751, 6.557, 19.373], [2.617, 1.288, 23.442], [2.621, 6.54, 23.451], [-0.242, 5.526, 13.505], [6.116, 5.168, 21.977], [2.578, 0.092, 19.792], [9.658, 9.579, 17.933], [0.615, 3.12, 14.047], [4.364, 4.056, 21.687], [6.113, 6.54, 23.446], [6.115, 1.289, 23.44], [2.631, 5.369, 19.878], [1.674, 5.263, 15.306], [4.362, 6.581, 21.491], [0.586, 8.321, 18.569], [4.364, 1.33, 21.486], [9.613, 1.287, 23.445], [0.866, 9.305, 21.685], [2.616, -0.081, 21.971], [0.863, 6.583, 21.496], [4.424, -0.148, 17.968], [7.937, 1.609, 19.365], [7.868, 7.833, 23.077], [6.161, 3.945, 18.178], [2.615, 8.982, 23.498], [0.863, 1.332, 21.488], [4.365, 2.581, 23.072], [9.618, 8.98, 23.502], [9.614, 6.538, 23.454], [1.003, 6.524, 19.336], [9.616, 5.171, 21.98], [0.863, 1.643, 19.23], [0.864, 2.583, 23.074], [6.118, -0.082, 21.97], [2.615, 5.171, 21.979], [6.338, 9.395, 18.32], [2.644, 9.01, 16.046], [0.536, 2.684, 17.42], [6.114, 2.64, 19.696], [7.706, 9.034, 15.09], [4.344, 6.367, 19.352], [4.315, 1.469, 19.316], [6.115, 3.729, 23.5], [6.123, 5.256, 19.861], [2.643, 2.572, 19.245], [7.848, 0.236, 17.801], [4.706, 5.399, 17.609], [9.615, 3.728, 23.502], [2.484, 9.397, 17.949], [2.614, 3.729, 23.502], [3.461, 1.49, 14.469], [4.498, 7.142, 15.42], [9.613, 2.805, 19.519], [7.284, 0.193, 14.239], [2.617, 3.984, 17.173], [0.907, 0.894, 15.002], [7.747, 5.369, 17.81], [7.729, 5.219, 13.619], [6.148, 9.098, 16.33], [5.463, 1.026, 15.807], [5.869, 7.717, 19.256], [9.54, 9.191, 15.938], [0.419, 3.905, 11.781], [1.095, 7.627, 14.195], [9.762, 1.81, 11.64], [7.339, 1.66, 12.416]]}, "run_times": ["melt and quench of 2 cells with the learned potential PET-MAD, 64 runs (160 atoms): 2,020 to 5,320 s each on 4 vCPUs (AMD EPYC, Intel Xeon).", "r²SCAN relaxation, 127 runs (160 atoms): 115 to 1,219 s each on 16 vCPUs (AMD EPYC, Intel Xeon).", "HSE06 single point, 4 runs (160 atoms): 393 to 486 s each on 16 vCPUs (AMD EPYC)."]}